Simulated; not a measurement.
{"formula": "Ba2Pd3Sn4Ge", "space_group": "P-4m2", "property": "relaxed structure and formation energy", "method": {"name": "r²SCAN", "program": "dft", "known_error": "On alloys and other crystals with few anions or none in our tests, it missed measured formation enthalpies by 0.05 eV per atom and volumes by 1.5% on average. Its competing phases and elements may have used any of our builds. Put on one zero, their energies agreed within 0.13 meV per atom in nine of ten, but about one magnetic run in fifty ended in another state."}, "notes": ["A learned potential took the relaxation's first steps, and DFT finished it. No distortion of lower symmetry was looked for, except any that an order of spins or orbitals brings, so the crystal may be unstable against one.", "The values with spin–orbit coupling rest on a further run, with no atom moved. All the others leave it out.", "The hull is built from a list of measured and predicted phases of these elements, in the same method. Most of those were relaxed by a learned potential and then loosely by DFT, which in a few left the potential's cell as it was.", "In our tests the cohesive energies of 22 transition metals missed by 0.4 eV per atom on average, and a compound carries its elements' errors in proportion.", "The states at the Fermi level are averaged over about 0.1 eV.", "A label such as Pd1 counts that element's sites, in the structure's order.", "Our list of phases has no other structure of this formula, so none was compared.", "r²SCAN puts grey tin, the reference for Sn, about 0.1 eV per atom too far below white tin, the metal (against the real difference in Mehl et al., arXiv:2010.07168). So a metal's formation energy can be about 0.1 eV too high for each Sn atom, as our fit to measured intermetallics also finds, with a wide scatter. That changes its energy above the hull only where elemental Sn is a competing phase."], "structure": {"cell": {"a": 4.769, "c": 10.984}, "sites": [["Ba", "2g", 0, 0.5, 0.2467], ["Pd", "1a", 0, 0, 0], ["Pd", "2g", 0, 0.5, 0.6226], ["Sn", "1c", 0.5, 0.5, 0.5], ["Sn", "1d", 0, 0, 0.5], ["Sn", "2g", 0, 0.5, 0.8683], ["Ge", "1b", 0.5, 0.5, 0]], "relaxed_in": "r²SCAN", "before_relaxation": {"source": "a calculated one from the Alexandria database", "space_group": "P-4m2", "cell": {"a": 4.794, "c": 11.098}, "sites": [["Ba", "2g", 0, 0.5, 0.2471], ["Pd", "1a", 0, 0, 0], ["Pd", "2g", 0, 0.5, 0.6234], ["Sn", "1c", 0.5, 0.5, 0.5], ["Sn", "1d", 0, 0, 0.5], ["Sn", "2g", 0, 0.5, 0.8681], ["Ge", "1b", 0.5, 0.5, 0]]}}, "values": {"formation_energy_eV_per_atom": -0.661, "energy_above_hull_meV_per_atom": 43, "cohesive_energy_eV_per_atom": 3.99, "band_gap_eV": 0.0, "states_at_fermi_level_per_eV_per_atom": 0.45, "unenhanced_sommerfeld_coefficient_mJ_per_K2_per_mol_of_atoms": 1.06, "density_g_per_cm3": 7.59, "volume_Å3_per_atom": 24.99, "magnetic_order": "none", "formation_energy_with_spin_orbit_eV_per_atom": -0.658, "band_gap_with_spin_orbit_eV": 0.0, "states_at_fermi_level_with_spin_orbit_per_eV_per_atom": 0.46, "dimensions_of_bonding": 3, "is_polar": false, "nearest_neighbours_Å": {"Pd–Sn": 2.7, "Sn–Ge": 2.79, "Ba–Sn": 3.6}, "neighbours": {"Ba": "8 Sn (4 at 3.60 and 4 at 3.66 Å), 6 Pd (2 at 3.61 and 4 at 3.67 Å) and 2 Ge at 3.61 Å [1 more Sn at 4.16 Å]", "Pd1": "4 Sn at 2.79 Å, 4 Ge at 3.37 Å and 4 Ba at 3.61 Å", "Pd2": "5 Sn (1 at 2.70 and 4 at 2.74 Å) and 4 Ba at 3.67 Å", "Sn1 and Sn2": "4 Pd at 2.74 Å, 4 Sn at 3.37 Å and 4 Ba at 3.66 Å", "Sn3": "3 Pd (1 at 2.70 and 2 at 2.79 Å), 2 Ge at 2.79 Å and 4 Ba at 3.60 Å [1 more Ba at 4.16 Å]", "Ge": "4 Sn at 2.79 Å, 4 Pd at 3.37 Å and 4 Ba at 3.61 Å"}, "lowest_mixture_of_other_formulas": [{"formula": "BaPdSn3", "space_group": "I4mm", "share_of_atoms": 0.5, "formation_energy_eV_per_atom": -0.674, "structure_is_from": "the Materials Project"}, {"formula": "BaPd2Ge2", "space_group": "Cmcm", "share_of_atoms": 0.25, "formation_energy_eV_per_atom": -0.717, "structure_is_from": "Alexandria"}, {"formula": "BaPd2Sn2", "space_group": "P2_1/m", "share_of_atoms": 0.25, "formation_energy_eV_per_atom": -0.752, "structure_is_from": "OQMD"}], "energy_above_that_mixture_meV_per_atom": 43}, "notes_on_the_results": {"notes": ["The formation energy is relative to bcc Ba, fcc Pd (ferromagnetic in r²SCAN, unlike the real metal; the moments lower that metal by about 10 meV per Pd atom), grey Sn and diamond Ge.", "No lower state came from starting with parallel or opposed spins."]}, "run_times": {"relaxation_and_ground_state": ["The learned potential PET-MAD, first guess at the structure, which DFT may not use (10 atoms): 14 s on 4 vCPUs (AMD EPYC).", "r²SCAN single point, 10 runs: from 12 s (10 atoms, 128 k-points, light settings) to 42 s (20 atoms, 64 k-points, spin-polarised, light settings) on 4 vCPUs (AMD EPYC), summing to 4.5 min.", "r²SCAN single point (20 atoms, 64 k-points, spin-polarised, light settings): 28 s on 16 vCPUs (AMD EPYC).", "r²SCAN relaxation (10 atoms, 144 k-points, 5 steps): 32 s on 4 vCPUs (AMD EPYC).", "r²SCAN relaxation (10 atoms, 384 k-points, 4 steps): 20 s on 16 vCPUs (AMD EPYC).", "r²SCAN single point with band energies (10 atoms, 192 k-points, bands at 101 k-points): 17 s on 16 vCPUs (AMD EPYC).", "r²SCAN single point with density of states (10 atoms, 72 k-points, 576-point k-mesh for the density of states): 29 s on 4 vCPUs (AMD EPYC).", "r²SCAN+SOC single point with density of states (10 atoms, 72 k-points, 576-point k-mesh for the density of states): 28 s on 16 vCPUs (AMD EPYC).", "Together these used 48 vCPU-minutes."]}}